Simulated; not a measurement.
{"formula": "Cs3AsTe3", "space_group": "C2/m", "property": "band gap", "method": {"name": "HSE06, without phonons or spin–orbit coupling, but for the values that name the coupling", "program": "dft", "known_error": "In our tests on 150 semiconductors to which it gave 1 to 4 eV, HSE06 missed the measured gap by 0.3 eV on average, and was up to about 1 eV too narrow in ionic ones."}, "notes": ["HSE06's band edges were sought on its k-mesh, at points where the ground state's bands lie at or near their edges, and where its own levels pointed to a narrower gap. So a place that symmetry doesn't fix is usually taken from those bands, and is only rough.", "The change that spin–orbit coupling makes to the gap is from HSE06 made self-consistent with it.", "In our tests on 16 gaps under 4 eV, HSE06 with the coupling was 0.2 eV narrower than measured on average, and it can be 1 eV narrower in an ionic crystal.", "Coordinates of k are in the reciprocal axes of the conventional cell."], "caution": "The crystal's structure or ground state is in some doubt; see the notes after the results.", "values": {"band_gap_eV": 1.89, "gap_type": "indirect", "valence_top_at": "zone-boundary point k = (0, 0, 0.5)", "conduction_bottom_at": "near k = (0.41, 0, 0.12)", "least_direct_gap_eV": 1.94, "least_direct_gap_at": "near k = (0.41, 0, 0.2)", "band_gap_with_spin_orbit_eV": 1.8, "least_direct_gap_with_spin_orbit_eV": 1.84}, "structure": {"cell": {"a": 10.052, "b": 14.561, "c": 9.552, "beta": 95.25}, "sites": [["Cs", "4g", 0, 0.1769, 0], ["Cs", "4h", 0, 0.2247, 0.5], ["Cs", "4i", 0.3663, 0, 0.1416], ["As", "4i", 0.2044, 0, 0.6565], ["Te", "4i", 0.0453, 0, 0.2878], ["Te", "8j", 0.19, 0.3545, 0.2104]], "relaxed_in": "r²SCAN+rVV10", "starting_structure": "a calculated one from the Alexandria database"}, "ground_state": {"method": "r²SCAN+rVV10", "program": "dft", "energy_above_hull_meV_per_atom": 60, "band_gap_eV": 1.46, "band_gap_with_spin_orbit_eV": 1.38, "magnetic_order": "none"}, "notes_on_the_results": {"notes": ["The remaining notes are on the crystal's structure and ground state.", "Another structure of this formula, one built by analogy with a form of Cs₃SnTe₃, in space group C2/c, lies 52 meV per atom below the crystal."]}, "run_times": {"this_property": ["HSE06 single point with band energies (14 atoms, 3×3×3 k-mesh, bands at 8 k-points): 42 s on 32 vCPUs (AMD EPYC).", "HSE06 single point with band energies (14 atoms, 8 k-points, bands at 3 k-points): 23 s on 16 vCPUs (AMD EPYC).", "HSE06+SOC single point with band energies (14 atoms, 8 k-points, bands at 3 k-points): 2.5 min on 32 vCPUs (AMD EPYC).", "Together these used 1.8 vCPU-hours."]}}